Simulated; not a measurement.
{"formula": "MoO(PO4)", "space_group": "P-1", "property": "relaxed structure and formation energy", "method": {"name": "r²SCAN+U (U = 2.7 eV on Mo)", "program": "dft", "known_error": "On oxides and halides with a U in our tests, it missed measured formation enthalpies by 0.03 eV per atom and volumes by 1% on average. Its competing phases and elements may have used any of our builds. Put on one zero, their energies agreed within 0.13 meV per atom in nine of ten, but about one magnetic run in fifty ended in another state."}, "notes": ["DFT took every step of the relaxation. No distortion of lower symmetry was looked for, except any that an order of spins or orbitals brings, so the crystal may be unstable against one.", "The hull is built from a list of measured and predicted phases of these elements, in the same method. Most of those were relaxed by a learned potential and then loosely by DFT, which in a few left the potential's cell as it was.", "The energies of the metals with a U, and of O₂, F₂ and Cl₂, each have a shift that is fitted to measured formation enthalpies.", "A label such as Mo1 counts that element's sites, in the structure's order.", "The formation energy is relative to Mo's fitted energy, black P (measured enthalpies usually start from red P or else from white P, which lies higher) and O₂'s fitted energy.", "The gap in r²SCAN+U may be too narrow, but a U on Mo or W can also open a gap in a crystal that is really a metal.", "r²SCAN+U can choose the wrong magnetic order, or give one to a crystal that really has none.", "A U can give moments to a compound with one d electron that really has none, as it does the metal SrVO₃, and VO₂, whose ions really pair."], "caution": "Some of these results are doubtful; see the notes after them.", "structure": {"cell": {"a": 7.179, "b": 7.441, "c": 7.561, "alpha": 88.85, "beta": 90.47, "gamma": 62.53}, "sites": [["Mo", "2i", 0.2013, 0.0388, 0.2692], ["Mo", "2i", 0.2963, 0.4541, 0.7717], ["P", "2i", 0.0291, 0.7379, 0.1051], ["P", "2i", 0.4768, 0.2578, 0.3945], ["O", "2i", 0.0206, 0.7573, 0.6706], ["O", "2i", 0.0536, 0.3987, 0.8104], ["O", "2i", 0.1008, 0.8293, 0.2552], ["O", "2i", 0.1443, 0.094, 0.009], ["O", "2i", 0.2204, 0.6138, 0.9911], ["O", "2i", 0.2968, 0.3787, 0.5201], ["O", "2i", 0.3379, 0.9088, 0.5007], ["O", "2i", 0.394, 0.1641, 0.2546], ["O", "2i", 0.4532, 0.6039, 0.7036], ["O", "2i", 0.4992, 0.2291, 0.8351]], "relaxed_in": "r²SCAN+U (U = 2.7 eV on Mo)", "before_relaxation": {"source": "a calculated one from the Materials Project", "space_group": "P-1", "cell": {"a": 7.133, "b": 7.577, "c": 7.972, "alpha": 89.55, "beta": 89.84, "gamma": 61.94}, "sites": [["Mo", "2i", 0.214, 0.0285, 0.2644], ["Mo", "2i", 0.2852, 0.4678, 0.7664], ["P", "2i", 0.0154, 0.7451, 0.0924], ["P", "2i", 0.4856, 0.2563, 0.4081], ["O", "2i", 0.0129, 0.7519, 0.6782], ["O", "2i", 0.0506, 0.398, 0.8184], ["O", "2i", 0.0745, 0.852, 0.2307], ["O", "2i", 0.1703, 0.1028, 0.0168], ["O", "2i", 0.2143, 0.6261, 0.9812], ["O", "2i", 0.295, 0.3769, 0.5261], ["O", "2i", 0.3184, 0.888, 0.4871], ["O", "2i", 0.4222, 0.1392, 0.2827], ["O", "2i", 0.4573, 0.6043, 0.6959], ["O", "2i", 0.4992, 0.2391, 0.8274]]}}, "values": {"formation_energy_eV_per_atom": -2.238, "energy_above_hull_meV_per_atom": 12, "band_gap_eV": 1.83, "gap_is_direct": false, "least_direct_gap_eV": 1.85, "density_g_per_cm3": 3.84, "volume_Å3_per_atom": 12.79, "magnetic_order": "antiferromagnetic", "kind_of_order_is_decided_in_this_method": true, "net_moment_μB_per_formula_unit": 0.0, "dimensions_of_bonding": 3, "is_polar": false, "nearest_neighbours_Å": {"P–O": 1.52, "Mo–O": 1.69}, "neighbours": {"Mo1 and Mo2": "6 O (1 at 1.69, 4 at 1.98 to 2.00 and 1 at 2.31 to 2.32 Å) [MoO₆ octahedron, uneven bonds, angles 79 to 104°]", "P1 and P2": "4 O at 1.52 to 1.54 Å", "O1 and O10": "2 Mo (1 at 1.69 and 1 at 2.31 to 2.32 Å) (142 to 144° apart)", "O2, O3, O4, O5, O6, O7, O8 and O9": "1 P at 1.52 to 1.54 Å and 1 Mo at 1.98 to 2.00 Å (P–O–Mo 132 to 162°)"}, "shortest_distances_of_other_pairs_Å": {"Mo–Mo": 3.8}, "lowest_mixture_of_other_formulas": [{"formula": "Mo2O(PO4)(P2O7)", "space_group": "P2_1/c", "share_of_atoms": 0.809, "formation_energy_eV_per_atom": -2.306, "structure_is_from": "the Materials Project"}, {"formula": "MoO3", "space_group": "P2_1/c", "share_of_atoms": 0.191, "formation_energy_eV_per_atom": -1.901, "structure_is_from": "the Materials Project"}], "energy_above_that_mixture_meV_per_atom": -9, "lower_form_from_a_second_start": {"space_group": "P2_1/c", "cell": {"a": 7.373, "b": 7.148, "c": 7.656, "beta": 120.61}, "sites": [["Mo", "4e", 0.2466, 0.2298, 0.2029], ["P", "4e", 0.2495, 0.6323, 0.9962], ["O", "4e", 0.0615, 0.7332, 0.3985], ["O", "4e", 0.2355, 0.5042, 0.1497], ["O", "4e", 0.246, 0.1681, 0.9894], ["O", "4e", 0.2578, 0.5151, 0.8328], ["O", "4e", 0.4456, 0.7429, 0.6054]]}}, "measured": ["Measured on MoOPO4 (P4/n): density 4.19 g/cm³ (single crystal, X-ray density, X-ray diffraction).", "Measured on MoPO5 (Cc): volume 12.23 Å³/atom (300 K, diffraction)."], "notes_on_the_results": {"notes": ["Through its 6 O, each Mo shares corners with 2 Mo (Mo–O–Mo 142 to 144°) and 4 P. Through its 4 O, each P shares corners with 4 Mo.", "Started from a learned potential's guess instead, DFT relaxes the crystal into another form, with space group P2_1/c and 12.40 Å³ per atom, which is 7 meV per atom lower. That form is antiferromagnetic, with moments of up to 0.43 μB within atomic spheres.", "Neighbours in that form: Mo has 6 O (1 at 1.69, 4 at 1.99 to 2.00 and 1 at 2.31 Å) [MoO₆ octahedron, uneven bonds, angles 79 to 103°]. P has 4 O at 1.53 Å. O1, O2, O4 and O5 have 1 P at 1.53 Å and 1 Mo at 1.99 to 2.00 Å (P–O–Mo 137 to 151°). O3 has 2 Mo at 1.69 and 2.31 Å (147° apart). The shortest Mo–Mo distance is 3.84 Å.", "The other values and the later notes are of the crystal, and not of that form.", "The crystal lies 12 meV per atom above another structure of this formula, one from the Materials Project in space group P4/n. That structure has a formation energy of −2.251 eV per atom and 11.8 Å³ per atom, and is listed with 14 atoms in its primitive cell. On its own mesh of k-points, that structure's gap is 2.1 eV in r²SCAN+U (a full calculation may find another magnetic order, and a gap that differs by about 1 eV). The Materials Project or the COD lists a sample in that space group.", "The MoO₃ in the mixture lies 29 meV per atom below a measured form, which is in space group Pnma (COD 9014987).", "Occupations of the d shells' natural orbitals, out of 1 for each spin, with U = 2.7 eV on Mo: Mo1, majority 0.97, 0.40, 0.36, 0.35, 0.32 and minority 0.37, 0.33, 0.31, 0.29, 0.17; Mo2, majority 0.97, 0.40, 0.36, 0.35, 0.31 and minority 0.37, 0.33, 0.30, 0.29, 0.19.", "The electrons with a U may settle in several states, and this is the lowest that a search found in this cell.", "The band gap is indirect, from the zone-boundary point k = (0.5, 0.5, 0) to the zone-boundary point k = (0.5, 0.5, 0.5). The least direct gap lies at the zone-boundary point k = (0.5, 0.5, 0). Here k is in the reciprocal axes of the conventional cell."]}, "run_times": {"relaxation_and_ground_state": ["The learned potential PET-MAD, first guess at the structure, which DFT may not use (28 atoms): 24 s on 4 vCPUs (AMD EPYC).", "r²SCAN+U single point, 69 runs: from 6 s (28 atoms, 36 k-points, spin-polarised, light settings) to 88 s (28 atoms, 120 k-points, spin-polarised) on 16 vCPUs, summing to 25 min.", "r²SCAN+U search for the lowest filling of the orbitals, 4 runs (28 atoms, 8 k-points, spin-polarised, light settings): 52 s to 4.6 min each on 4 vCPUs (Intel Xeon), summing to 11 min.", "r²SCAN+U relaxation, 7 runs (28 atoms, spin-polarised): from 18 s (3×3×3 k-mesh, 7 steps) to 2.4 min (120 k-points, 2 steps) on 16 vCPUs, summing to 7.3 min.", "r²SCAN+U single point with band energies, 3 runs (28 atoms, 120 k-points, spin-polarised): from 47 s (bands at 30 k-points) to 2.6 min (bands at 53 k-points) on 16 vCPUs, summing to 5.5 min.", "Together these used 11 vCPU-hours."]}}